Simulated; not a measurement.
{"formula": "Nd3Ni13B2", "space_group": "P6/mmm", "property": "sound speeds, the Debye temperature, and rough estimates of the thermal conductivity", "method": {"name": "Christoffel's equation for sound, starting from the crystal as relaxed in vdW-DF-cx", "program": "VASP 6.6.1", "run_in": "vdW-DF-cx", "by_quantity": ["Debye temperature, longitudinal speed of sound, transverse speed of sound: vdW-DF-cx, from the elastic constants"], "in_general": "The elastic constants, from strained cells in the ground state's own method, give the speeds and the Debye temperature. Cahill's model gives the conductivity of a glass, and Slack's formula a rough one for the crystal, with no scattering calculated and the anharmonicity guessed from Poisson's ratio. In our test on 51 measured crystals, with r²SCAN's elastic constants, Slack's was typically off by a factor of 2.6, either way. The ground state's own program gives the stresses. Our own scripts fit the elastic constants to them, and apply the published formulas.", "caveats": ["Our PAW files hold the 4f electrons of Nd in the core, as those of a trivalent ion, so its 4f moments and levels are left out unless a method treats that shell by name."]}, "structure": {"cell": {"a": 4.967, "c": 10.834}, "sites": [["Nd", "1a", 0, 0, 0], ["Nd", "2e", 0, 0, 0.3281], ["Ni", "3g", 0.5, 0, 0.5], ["Ni", "4h", "1/3", "2/3", 0.3195], ["Ni", "6i", 0.5, 0, 0.1344], ["B", "2c", "1/3", "2/3", 0]], "relaxed_in": "vdW-DF-cx", "starting_structure": "a measured one from the Crystallography Open Database"}, "values": {"longitudinal_sound_speed_of_a_polycrystal_in_km/s": 5.53, "shear_sound_speed_of_a_polycrystal_in_km/s": 2.96, "Debye_mean_of_the_sound_speeds_in_km/s": 3.3, "highest_sound_speed_in_any_direction_in_km/s": 5.83, "lowest_sound_speed_in_any_direction_in_km/s": 2.91, "acoustic_impedance_of_a_polycrystal_in_MRayl": 48.3, "Debye_temperature_from_the_elastic_constants_in_K": 420, "least_lattice_thermal_conductivity_at_300_K_by_Cahill's_model_in_W/(m_K)": 1.01, "lattice_thermal_conductivity_at_300_K_by_Slack's_formula_in_W/(m_K)": null}, "notes_on_the_results": {"notes": ["Sound, from the elastic constants by VASP's vdW-DF-cx: in a polycrystal 5.53 km/s lengthwise and 2.96 in shear, from a bulk modulus of 165 GPa, a shear modulus of 76.5 GPa and a density of 8.73 g/cm³. Its acoustic impedance is 48.3 MRayl.", "The three waves' speeds in km/s are 5.46, 2.92 and 2.91 along a; 5.83, 2.91 and 2.91 along c. Over all directions they range from 2.91 to 5.83.", "Debye temperature: 420 K, from a mean speed of 3.30 km/s, which is over the single crystal's directions and weights the slowest waves most.", "Cahill's model gives 1.01 W/(m K) at 300 K for the conductivity that its lattice would have as a glass, which is roughly the least that it could have.", "In vdW-DF-cx it is a metal, whose electrons carry and scatter heat, so Slack's estimate is left out."]}, "run_times": {"this_calculation": ["The learned potential PET-OMat, finite-difference Hessian to precondition DFT's relaxation, 5 runs (18 atoms): 8 to 11 s each on 4 vCPUs (AMD EPYC), summing to 48 s.", "VASP, vdW-DF-cx relaxation in a fixed cell for the elastic constants, 5 runs (18 atoms, 864 k-points, spin-polarised): from 18 min (2 steps) to 5.7 h (3 steps) on 32 vCPUs, summing to 9.6 h.", "Together these used 308 vCPU-hours."]}}